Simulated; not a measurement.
{"formula": "HfZrPd4Zn2", "space_group": "P4/mmm", "property": "Bader charges", "method": {"name": "r²SCAN, with Bader's analysis of the density", "program": "our DFT code", "known_error": "In our tests on over 100 crystals, our DFT code's and VASP's mean charges of an element differed by 0.01 e in the median, and by about 0.3 e at most, in perchlorates, where our DFT code's match a calculation with all the electrons."}, "notes": ["A Bader charge is not an oxidation state: in a salt it's usually smaller, and in an alloy it also counts how the atoms share the space.", "Our own script averages the atoms' charges, and gives any maximum of the density on a bond between two like atoms of a non-metal or metalloid to those atoms.", "Electrons between the atoms, as in an electride, count as an atom's unless the density has a maximum there.", "The values leave out spin–orbit coupling."], "caution": "The crystal's structure or ground state is in some doubt; see the notes after the results.", "values": {"mean_charges_e": {"Hf": 1.81, "Zr": 1.76, "Pd": -0.99, "Zn": 0.2}, "mean_basin_volumes_Å3": {"Hf": 12.8, "Zr": 12.9, "Pd": 19.3, "Zn": 13.2}}, "structure": {"cell": {"a": 4.486, "c": 6.42}, "sites": [["Hf", "1a", 0, 0, 0], ["Zr", "1d", 0.5, 0.5, 0.5], ["Pd", "4i", 0, 0.5, 0.2469], ["Zn", "1b", 0, 0, 0.5], ["Zn", "1c", 0.5, 0.5, 0]], "relaxed_in": "r²SCAN", "starting_structure": "a calculated one from the Open Quantum Materials Database"}, "ground_state": {"method": "r²SCAN", "program": "our DFT code", "energy_above_hull_meV_per_atom": 29, "magnetic_order": "none"}, "notes_on_the_results": {"notes": ["The remaining notes are on the crystal's structure and ground state.", "Started from a learned potential's guess instead, DFT relaxes the crystal into another form, with space group P4/mmm and 15.90 Å³ per atom, which is 21 meV per atom lower, and which the energy above the hull doesn't count."]}, "run_times": {"this_property": ["Our DFT code, r²SCAN single point with Bader charges (8 atoms, 640 k-points): 26 s on 4 vCPUs (AMD EPYC)."]}}